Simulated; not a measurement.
{"formula": "Ca5NbN5", "space_group": "Cm", "property": "electronic permittivity and Born charges", "method": {"name": "HSE06 perturbation theory, with the ions held, on the structure from r²SCAN", "program": "dft", "known_error": "In our tests of HSE06 on 19 crystals without moments, the electronic permittivity was typically 2% from the measured one, and at worst 35% too low."}, "notes": ["The indices and the reflectance, at normal incidence, hold well below the gap and above the vibrations, and the polarisability is by Clausius and Mossotti's relation. A single permittivity is a mean over directions, and the single index and the reflectance follow from the mean electronic permittivity. The principal indices are listed lowest first, and the birefringence is their spread.", "Tensors have x along a and y in the plane of a and b, and a Born tensor is that of the atom at its site's listed position, with a row for each direction of the field. An element's sites are numbered in the structure's order.", "The structure's stability wasn't tested in HSE06."], "caution": "Some of these results are doubtful; see the notes after them.", "values": {"electronic_permittivity": 5.35, "refractive_index": 2.31, "principal_refractive_indices": [2.273, 2.279, 2.384], "birefringence": 0.111, "reflectance_below_the_gap": 0.157, "electronic_polarisability_Å3_per_formula_unit": 25.3, "electronic_permittivity_tensor": [[5.17, 0, -0.06], [0, 5.19, 0], [-0.06, 0, 5.68]], "born_charges_e": [{"site": "Ca1", "mean": 2.35, "tensor": [[2.62, 0, 0], [0, 2.08, 0], [-0.16, 0, 2.36]]}, {"site": "Ca2", "mean": 2.17, "tensor": [[1.98, 0, -0.05], [0, 2.53, 0], [0.43, 0, 2.01]]}, {"site": "Ca3", "mean": 2.33, "tensor": [[2.23, 0, 0.3], [0, 2.4, 0], [0.48, 0, 2.35]]}, {"site": "Ca4", "mean": 2.7, "tensor": [[2.72, 0, -0.3], [0, 2.63, 0], [-0.37, 0, 2.75]]}, {"site": "Ca5", "mean": 2.36, "tensor": [[2.41, 0.08, -0.27], [0.07, 2.3, 0.25], [-0.24, 0.47, 2.36]]}, {"site": "Ca6", "mean": 2.03, "tensor": [[1.63, 0.12, 0.43], [0.24, 2.1, -0.28], [0.3, 0.09, 2.35]]}, {"site": "Ca7", "mean": 2.1, "tensor": [[2.44, -0.28, -0.07], [-0.24, 2.17, 0.08], [-0.18, -0.29, 1.71]]}, {"site": "Nb1", "mean": 2.89, "tensor": [[2.67, 0, 0.14], [0, 2.68, 0], [0.01, 0, 3.31]]}, {"site": "Nb2", "mean": 3.22, "tensor": [[3.02, 0, 0.28], [0, 3.15, 0], [0.26, 0, 3.5]]}, {"site": "N1", "mean": -3.2, "tensor": [[-2.95, 0, -0.14], [0, -3.31, 0], [-0.03, 0, -3.34]]}, {"site": "N2", "mean": -2.86, "tensor": [[-2.97, 0, 0.22], [0, -2.91, 0], [0.04, 0, -2.7]]}, {"site": "N3", "mean": -2.85, "tensor": [[-2.07, 0, -0.29], [0, -2.14, 0], [-0.31, 0, -4.33]]}, {"site": "N4", "mean": -2.84, "tensor": [[-3.83, 0, -0.84], [0, -2.35, 0], [-0.49, 0, -2.34]]}, {"site": "N5", "mean": -2.77, "tensor": [[-3.93, 0, -0.61], [0, -2.09, 0], [-0.32, 0, -2.28]]}, {"site": "N6", "mean": -2.86, "tensor": [[-2.21, 0, -0.35], [0, -2.08, 0], [-0.43, 0, -4.3]]}, {"site": "N7", "mean": -2.77, "tensor": [[-2.34, -0.78, 0.37], [-0.82, -3.33, 0.81], [0.25, 0.6, -2.66]]}, {"site": "N8", "mean": -2.85, "tensor": [[-2.77, 0.56, 0.36], [0.65, -3.52, -0.82], [0.32, -0.47, -2.26]]}]}, "structure": {"cell": {"a": 11.963, "b": 6.936, "c": 8.788, "beta": 100.24}, "sites": [["Ca", "2a", 0, 0, 0], ["Ca", "2a", 0.0966, 0, 0.6746], ["Ca", "2a", 0.3665, 0, 0.3343], ["Ca", "2a", 0.5064, 0, 0.0434], ["Ca", "4b", 0.1226, 0.2413, 0.3493], ["Ca", "4b", 0.2376, 0.2552, 0.0173], ["Ca", "4b", 0.3622, 0.261, 0.6572], ["Nb", "2a", 0.6081, 0, 0.7299], ["Nb", "2a", 0.871, 0, 0.2797], ["N", "2a", 0.1835, 0, 0.1551], ["N", "2a", 0.2468, 0, 0.541], ["N", "2a", 0.5573, 0, 0.5103], ["N", "2a", 0.7035, 0, 0.2029], ["N", "2a", 0.7745, 0, 0.8067], ["N", "2a", 0.9256, 0, 0.4987], ["N", "4b", 0.0487, 0.2764, 0.833], ["N", "4b", 0.4276, 0.2741, 0.1816]], "relaxed_in": "r²SCAN", "starting_structure": "a calculated one from the Materials Project"}, "ground_state": {"method": "r²SCAN", "program": "dft", "energy_above_hull_meV_per_atom": 18, "magnetic_order": "none"}, "notes_on_the_results": {"notes": ["Those differ slightly, which adds to the error of any difference between the runs, and can by itself fail a check.", "The field's k-mesh was a little too coarse. So HSE06's response is corrected by two thirds of the change that r²SCAN shows from that mesh to a converged one, since HSE06's electronic permittivity changed by about that share in our tests. Uncorrected, the mean electronic permittivity is 5.30.", "Where the gap without exact exchange is narrow or closed, as it is here, HSE06's electronic permittivity can be far off.", "The remaining notes are on the crystal's structure and ground state.", "The crystal lies 18 meV per atom above another structure of this formula, one built by analogy with a form of Sr₅NbN₅, in space group Pbcm.", "At its size, the gap in r²SCAN is typically 20 to 40% too narrow, by our tests, and can be under half the real one."]}, "run_times": {"this_property": ["HSE06 single point (22 atoms, 24 k-points): 1.7 min on 16 vCPUs (Intel Xeon).", "HSE06 DFPT permittivity and Born charges with their ground state (22 atoms, 24 k-points): 23 min on 32 vCPUs (Intel Xeon).", "r²SCAN DFPT permittivity and Born charges with their ground state (22 atoms, 24 k-points): 3.6 min on 16 vCPUs (Intel Xeon).", "r²SCAN DFPT permittivity and Born charges with their ground state (22 atoms, 72 k-points, further k-points of its own for the field's response): 85 s on 16 vCPUs (Intel Xeon).", "Together these used 14 vCPU-hours."]}}